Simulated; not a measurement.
{"formula": "CuTe", "space_group": "Pmmn", "property": "relaxed structure and ground state", "method": {"name": "r²SCAN+D4", "program": "dft", "in_general": "The crystal is relaxed with density functional theory in a plane-wave PAW code, using r²SCAN+D4, with spin. That is r²SCAN, a meta-GGA functional, with the D4 correction for dispersion forces. DFT starts from a learned potential's guess (PET-MAD or PET-OMat) where that lies near the starting structure, and from the starting structure too where the guess goes far. A few collinear magnetic orders are tried wherever a moment survives, and the relaxation keeps the starting symmetry unless such an order lowers it. All this is at 0 K, for perfectly ordered crystals, without zero-point energy, spin–orbit coupling or a Hubbard U. D4 adds an attraction between pairs of atoms, whose strength goes by their elements, their numbers of neighbours and their estimated charges, and a term for triples. For many elements the pairs' strength can change abruptly with the number of neighbours, which put steps of up to 40 meV per atom in the energies of their measured crystals as we scaled the cells. Such steps turned up with Be, Na, Mg, K, Ca, Cr, Mn, Fe, Co, Ni, Rb, Sr, Tc, Ru, Pd, In, Sn, Cs, Ba, Eu, Re, Os, Tl and Pb, though seldom with some of them. Smaller ones, of up to about 7 meV per atom, also turned up with some of the other elements, most often Mo and W."}, "values": {"volume_Å3_per_atom": 22.84, "density_g_per_cm3": 6.95, "formation_energy_eV_per_atom": -0.06, "band_gap_eV": 0.0, "magnetic_order": "none"}, "structure": {"origin_choice": 2, "cell": {"a": 3.241, "b": 3.976, "c": 7.089}, "sites": [["Cu", "2a", 0.25, 0.25, 0.035], ["Te", "2b", 0.25, 0.75, 0.2683]], "relaxed_in": "r²SCAN+D4", "starting_structure": "a measured one from the Crystallography Open Database", "before_relaxation": {"space_group": "Pmmn", "origin_choice": 2, "cell": {"a": 3.155, "b": 4.092, "c": 6.956}, "sites": [["Cu", "2a", 0.25, 0.25, 0.0473], ["Te", "2b", 0.25, 0.75, 0.2787]]}}, "measured": ["Measured at an unlisted temperature: a = 3.155 Å, b = 4.092 Å and c = 6.956 Å (Pertlik, Mineralogy and Petrology 71, 149, 2001; COD 1526237). The relaxed volume is 1.7% larger. In the measured cell, the relaxed fractional coordinates put every atom within 0.09 Å of its measured place."], "notes_on_the_results": {"notes": ["Relaxed CuTe: space group Pmmn, 4 atoms in the primitive cell, 22.84 Å³ per atom, 6.95 g/cm³", "Neighbours: Cu has 4 Te (2 at 2.59 and 2 at 2.69 Å) and 6 Cu (4 at 2.61 and 2 at 3.24 Å). Te has 4 Cu (2 at 2.59 and 2 at 2.69 Å).", "The strongest bonds, judged by their lengths, form layers, and the shortest contact between those is Te–Te at 4.17 Å.", "Formation energy: −0.060 eV per atom, from fcc Cu (space group Fm-3m) and trigonal Te (space group P3_121).", "Magnetism: no moments. No lower state came from starting with parallel spins.", "Band gap (r²SCAN+D4): none, so it is a metal. The density of states at the Fermi level, averaged over about 0.1 eV, is 0.36 per eV per atom."]}, "run_times": {"this_calculation": ["r²SCAN+D4 single point, 4 runs (4 atoms): from 5 s (360 k-points, light settings) to 11 s (108 k-points, spin-polarised) on 4 vCPUs, summing to 28 s.", "r²SCAN+D4 relaxation (4 atoms, 392 k-points, 7 steps): 10 s on 4 vCPUs (AMD EPYC).", "r²SCAN+D4 relaxation (4 atoms, 2,310 k-points, 9 steps): 23 s on 16 vCPUs (AMD EPYC).", "r²SCAN+D4 single point with band energies (4 atoms, 448 k-points, bands at 380 k-points): 10 s on 4 vCPUs (AMD EPYC).", "Together these used 9.3 vCPU-minutes."]}}